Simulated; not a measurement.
{"formula": "Mg2Ti4CN", "space_group": "P-3m1", "property": "plasma frequency and Fermi velocity", "method": {"name": "r²SCAN", "program": "The DFT code and BoltzTraP2 26.3.1", "known_error": "In our tests on 28 metals, its plasma frequencies missed the measured ones by 13% in the median and were mostly too high, most of all in the magnets Fe and FeSn, at 1.7 and 2.6 times the measured."}, "notes": ["BoltzTraP2 interpolated the bands from 423 irreducible k-points. The sums over the Fermi surface are at 300 K, without spin–orbit coupling. The plasma frequency is Drude's, unscreened. All electrons are taken to have one mean free path λ, which isn't calculated. Correlations that make electrons heavier are left out."], "structure": {"cell": {"a": 3.074, "c": 14.695}, "sites": [["Mg", "2d", "1/3", "2/3", 0.2527], ["Ti", "2d", "1/3", "2/3", 0.574], ["Ti", "2d", "1/3", "2/3", 0.9233], ["C", "1a", 0, 0, 0], ["N", "1b", 0, 0, 0.5]], "relaxed_in": "r²SCAN", "starting_structure": "a calculated one from the Open Quantum Materials Database"}, "values": {"plasma_frequency_eV": 3.4, "rms_fermi_velocity_1e5_m_per_s": 3.37, "resistivity_times_mean_free_path_1e-16_ohm_m2": 15.3, "lowest_plasma_frequency_eV": 2.05, "highest_plasma_frequency_eV": 3.9, "resistivity_times_mean_free_path_along_best_axis_1e-16_ohm_m2": 11.6, "resistivity_times_mean_free_path_along_worst_axis_1e-16_ohm_m2": 42.3}, "ground_state": {"method": "r²SCAN", "program": "dft", "energy_above_hull_meV_per_atom": 56, "magnetic_order": "none"}, "notes_on_the_results": {"notes": ["The plasma frequency is 3.90 eV in the ab plane and 2.05 along c, with a root mean square of 3.40. On their own k-mesh, these sums have 0.58 states per eV and atom at the Fermi level.", "The resistivity times λ is 11.6 × 10⁻¹⁶ Ω m² in the ab plane and 42.3 along c, with a harmonic mean of 15.3."]}, "run_times": {"this_property": ["r²SCAN single point with band energies, 2 runs (8 atoms, 441 k-points): 12 s (bands at 100 k-points) and 15 s (bands at 181 k-points) on 4 vCPUs (AMD EPYC).", "r²SCAN single point with band energies, 3 runs (8 atoms, 441 k-points): from 9 s (bands at 320 k-points) to 11 s (bands at 423 k-points) on 16 vCPUs (AMD EPYC), summing to 30 s.", "BoltzTraP2, band interpolation and Boltzmann transport, 3 runs (8 atoms, 6 bands): from 4 s (100 irreducible k-points) to 5 s (423 irreducible k-points) on 4 vCPUs (Intel Xeon), summing to 13 s.", "Together these used 11 vCPU-minutes."]}}